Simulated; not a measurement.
{"formula": "BaCuFeCmO5", "space_group": "P4mm", "property": "orbital make-up of the electronic states", "method": {"name": "r²SCAN+U (U = 3 eV on Cu and 2.5 eV on Fe), with Löwdin's projections of the states", "program": "our DFT code", "known_error": "In our tests on eleven compounds of Cr to Ni, VASP's U, which acts on other orbitals than our DFT code's, gave the d states 1 to 9 points more of the valence edge, in one made the lowest empty state another band's, and moved the d states' centre up by up to 0.4 eV and the anion's p down by up to 0.6 in the five where those were compared, while another choice of orbitals often changes a share by 10 to 60% of itself."}, "notes": ["Our DFT code projects the states on free atoms' orbitals, made orthogonal by Löwdin's method, and our own script averages over energy, so counts and shares are approximate.", "A shell's centre is the mean energy of the middle 80% of its filled states, over all its element's atoms, and its marks are the means around their 10% and 90% points. Its count includes its share of the bonds, so a formally empty shell has one too.", "What a shell has below the lowest energy that is counted, as in the 2s bands of N, O and F, is left out, so its count can be short.", "Energies are from the valence-band top, and states are counted down to −12 eV, or −17 for Ba 5p. A shell may have gaps between its marks, so its centre is a mean and needn't be a level. Weight in a distant band can pull a mark far out, and the centre too.", "The U lowers the filled states of the shell that it acts on and raises the empty ones, so these figures depend on its size.", "In reality the 5f states of Cm are much changed by spin–orbit coupling and by correlation, which are left out, so their figures are only a rough guide.", "The shares of the highest filled and the lowest empty state are means over any states that are degenerate with them. Those within 0.3 eV can differ, since a flatter band nearby can outweigh that state.", "The rest of the states lies in shells that aren't named, such as most elements' outer s, or in no orbital, as between the atoms. Most metals' empty p shells aren't projected on, so their neighbours' counts and shares take in part of that weight.", "The empty d shell of Ba is projected on for the shares, and not for the counts.", "The d shells of Ba and Cm are wide enough to take in part of the neighbours' states, so their weight in the filled states can be too high.", "These states are calculated without spin–orbit coupling, which would split Ba 5p.", "The remaining notes are on the crystal's structure and ground state.", "Nearly all the compounds of Cm from which the hull is built are copies of like elements' compounds, so a missing competing phase is likelier than usual.", "In our tests on ten oxides and oxychlorides of divalent Cu, the gap in r²SCAN with a U missed measured ones by 0.4 eV on average, and was from 1.0 too narrow to 0.4 too wide.", "With spin–orbit coupling a gap in r²SCAN+U is usually too narrow, so it needn't be nearer the real one than the gap without.", "r²SCAN+U can choose the wrong magnetic order, or give one to a crystal that really has none.", "Where Cu is beyond divalent, the gap and the moments can be false: r²SCAN with a U gave both to LaCuO₃, whose films are paramagnetic metals (Wang et al., arXiv:2504.07369, 2025)."], "caution": "The crystal's structure or ground state is in some doubt; see the notes after the results.", "structure": {"cell": {"a": 3.91, "c": 7.81}, "sites": [["Ba", "1a", 0, 0, 0], ["Cu", "1b", 0.5, 0.5, 0.2513], ["Fe", "1b", 0.5, 0.5, 0.7219], ["Cm", "1a", 0, 0, 0.4706], ["O", "1b", 0.5, 0.5, 0.958], ["O", "2c", 0.5, 0, 0.2778], ["O", "2c", 0.5, 0, 0.6599]], "relaxed_in": "r²SCAN+U (U = 3 eV on Cu and 2.5 eV on Fe)", "starting_structure": "a guess, made by putting other elements into another crystal's structure, with its cell estimated from like compounds, by learned potentials and a fit to DFT's volumes"}, "values": {"filled_shells": {"Ba 5p": {"electrons_per_atom": 5.9, "centre_eV": -11.85, "lower_mark_eV": -12.1, "upper_mark_eV": -10.8}, "Cu 3d": {"electrons_per_atom": 9.2, "centre_eV": -4.29, "lower_mark_eV": -6.0, "upper_mark_eV": -2.0}, "Fe 3d": {"electrons_per_atom": 5.7, "centre_eV": -6.06, "lower_mark_eV": -7.2, "upper_mark_eV": -2.2}, "Cm 6d": {"electrons_per_atom": 1.2, "centre_eV": -3.95, "lower_mark_eV": -6.3, "upper_mark_eV": -2.1}, "Cm 5f": {"electrons_per_atom": 7.1, "centre_eV": -1.33, "lower_mark_eV": -2.7, "upper_mark_eV": -0.6}, "O 2p": {"electrons_per_atom": 5.1, "centre_eV": -3.18, "lower_mark_eV": -5.8, "upper_mark_eV": -1.4}}, "shares_within_0.3_eV_of_the_valence_band_top_percent": {"Cm 5f": 55, "O 2p": 40, "Cu 3d": 1, "Ba 5d": 1, "Fe 3d": 1, "the rest": 2}, "shares_within_0.3_eV_of_the_conduction_band_bottom_percent": {"Cu 3d": 64, "O 2p": 19, "Cm 5f": 2, "Fe 3d": 1, "Cm 6d": 1, "the rest": 13}, "shares_of_the_highest_filled_state_percent": {"Cm 5f": 50, "O 2p": 48, "the rest": 1}, "shares_of_the_lowest_empty_state_percent": {"Cu 3d": 66, "O 2p": 15, "Cm 5f": 3, "Fe 3d": 1, "Cm 6d": 1, "the rest": 15}}, "ground_state": {"method": "r²SCAN+U", "program": "our DFT code", "energy_above_hull_meV_per_atom": 0, "magnetic_order": "antiferromagnetic"}, "notes_on_the_results": {"notes": ["The highest energy at which Ba 5p holds most of the states is −11.47 eV, and the next band begins 4.05 eV above that.", "The remaining notes are on the crystal's structure and ground state.", "The electrons with a U may settle in several states, and this is the lowest that a search found in this cell."]}, "run_times": {"this_property": ["Our DFT code, r²SCAN+U single point with density of states, 2 runs (18 atoms, 6×6×6 k-mesh, 11×11×11 k-mesh for the density of states, spin-polarised): 5.5 to 5.8 min each on 16 vCPUs (Intel Xeon).", "Of these, the runs added for the analysis of the shells (methods run: r²SCAN+U) used 88 vCPU-minutes.", "Of these, the runs added for the analysis of the band edges (methods run: r²SCAN+U) used 93 vCPU-minutes.", "A calculation may also rest on runs that weren't added for it."]}}